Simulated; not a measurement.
{"formula": "LiRhGa2", "space_group": "Fm-3m", "property": "surface energy and work function", "of": {"face": "(1 1 1)", "termination": "half a plane of Li, with Ga at 0.87 Å beneath it as cut"}, "method": {"name": "r²SCAN on a slab", "program": "dft", "known_error": "In our r²SCAN tests, work functions were 0.2 eV too low on average and up to 0.7 (37 faces of 16 crystals), and five elements' mean surface energies within 21% of measurement; compounds' are untested."}, "notes": ["The surface stress is rough: in our test on one face of a metal, it went from 0.8 to 1.9 N/m with the mesh and the thickness.", "The cut leaves half of one plane on each side, and a face that ends in a whole plane can have very different values.", "The cut breaks 25.6 Li–Ga (2.60 Å), 19.2 Ga–Ga (3.00 Å), 19.2 Li–Rh (3.00 Å) and 12.8 Rh–Ga (2.60 Å) bonds per nm², for the two new faces together.", "The slab is bare and stoichiometric. A learned potential (PET-OMat) chose its cut and starting positions, from which r²SCAN relaxed it. A reconstruction may have been missed, and no other thickness was tried."], "structure": {"cell": {"a": 6.007}, "sites": [["Li", "4a", 0, 0, 0], ["Rh", "4b", 0.5, 0.5, 0.5], ["Ga", "8c", 0.25, 0.25, 0.25]], "relaxed_in": "r²SCAN", "starting_structure": "a measured one from the Crystallography Open Database", "slab": {"atoms": 32, "thickness_A": 13.9, "surface_cell": {"a": 4.25, "b": 7.36, "gamma": 90.0}}}, "values": {"surface_energy_J_per_m2": 0.96, "work_function_eV": 3.56, "tensile_surface_stress_averaged_over_directions_N_per_m": 2.2, "outer_atoms_move_out_from_slab_middle_A": {"Li": 0.05}}, "ground_state": {"method": "r²SCAN", "program": "dft", "energy_above_hull_meV_per_atom": 0, "magnetic_order": "none"}, "notes_on_the_results": {"notes": ["Another cut of this face gives 1.0 J/m², as the mean of its two sides."]}, "run_times": {"this_property": ["The learned potential PET-OMat, first guess at the structure, which DFT may not use (4 atoms): 8 s on 4 vCPUs (Intel Xeon).", "The learned potential PET-OMat, screening and relaxations of candidate slabs, 3 runs (at most 112 atoms): from 18 s (1 face) to 2.4 min (8 faces) on 16 vCPUs, summing to 3.5 min.", "r²SCAN relaxation in a fixed cell, 2 runs (cell with vacuum): 59 s (28 atoms, 54 k-points, 10 steps) and 89 s (40 atoms, 36 k-points, 7 steps) on 16 vCPUs (Intel Xeon).", "r²SCAN relaxation in a fixed cell, 2 runs (cell with vacuum, 5 steps): 50 s (16 atoms, 81 k-points) and 97 s (32 atoms, 45 k-points) on 4 vCPUs (Intel Xeon).", "r²SCAN single point, 2 runs (cell with vacuum): 21 s (28 atoms, 117 k-points) and 66 s (40 atoms, 81 k-points) on 16 vCPUs (Intel Xeon).", "r²SCAN single point, 6 runs: from 15 s (4 atoms, 3,211 k-points) to 2.5 min (32 atoms, 104 k-points, cell with vacuum) on 4 vCPUs, summing to 6.8 min.", "Together these used 2.6 vCPU-hours.", "These runs were for 4 cuts of its faces together."]}}